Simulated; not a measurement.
{"formula": "AcMnIO6", "space_group": "P312", "property": "magnetocrystalline anisotropy and orbital moments", "method": {"name": "r²SCAN with spin–orbit coupling, in the projected form, by second variation", "program": "dft", "known_error": "On insulators with first-row d³ or high-spin d⁵ ions in our tests, it missed the measured anisotropy by up to 0.35 meV per magnetic atom. On eight of those in the DFT code, second variation missed by up to 0.13 meV, which was half of that crystal's measured value, and gave the wrong sign for one with a tiny anisotropy. r²SCAN has no unique form for spins that can tilt. On 60 random magnets with small cells, in the DFT code but with older PAW data and coarser k-meshes, the spin–orbit part in its multicollinear form, which we trust less, differed from the projected form's by a median of 21%, and had the other sign for 6. In the projected form, second variation came within 10% of self-consistent runs for 56 of the 58 of those that had both."}, "notes": ["These values belong to the calculated collinear order, which may well not be the real one, and another order would have others.", "With so heavy an element, second variation can be a third off a self-consistent result.", "The anisotropy is for 0 K, and includes the dipolar energy.", "The remaining notes are on the crystal's structure and ground state.", "r²SCAN can choose the wrong magnetic order, or give one to a crystal that really has none."], "caution": "The crystal's structure or ground state is in some doubt; see the notes after the results.", "values": {"anisotropy_constant_MJ_per_m3": 0.018, "anisotropy_energy_meV_per_magnetic_atom": 0.015, "easy_axis": "[0.05 0 1]", "hard_axis": "[120]", "direction_is_clear_of_the_known_error": false}, "structure": {"cell": {"a": 5.399, "c": 5.245}, "sites": [["Mn", "1a", 0, 0, 0], ["Ac", "1d", "1/3", "2/3", 0.5], ["I", "1e", "2/3", "1/3", 0], ["O", "6l", 0.3712, 0.0561, 0.7945]], "relaxed_in": "r²SCAN", "starting_structure": "a calculated one from the Alexandria database"}, "ground_state": {"method": "r²SCAN", "program": "dft", "energy_above_hull_meV_per_atom": 153, "magnetic_order": "antiferromagnetic"}, "notes_on_the_results": {"notes": ["In the calculated order, spins are opposed in all of the Mn–Mn pairs at 5.25 Å and in 2/3 at 5.40 Å. The real crystal's pattern can be another.", "Spin–orbit coupling is added to the collinear state by second variation. In r²SCAN the spin moments within atomic spheres are Mn ±4.18, O ±0.03 μB. Without spin–orbit coupling, and on a rough k-mesh, the gap is about 0.9 eV.", "The easiest direction comes out as [0.05 0 1]. Spins along [1 0 −0.06] cost 0.0148 meV per magnetic atom more, and along [120], the hardest, 0.0483. The barrier between the first two is K = 0.0179 MJ/m³, to within about 0.0002 from the k-points and their smearing. K is less than semilocal functionals usually miss by in an insulator, so which direction is easier isn't settled. The order has less symmetry than the crystal, and this is for the domain whose spins are reversed by the shortest step along [110] and kept by that along a.", "In meV per magnetic atom, the energy along [1 0 −0.06] less that along [0.05 0 1] is made of +0.044 from spin–orbit coupling in second variation and −0.029 from the dipolar fields between the atoms (without a sample's shape). Half the change in each element's spin–orbit energy is Mn +0.010, Ac +0.021, I +0.004, O +0.007. That splits what two elements cause together equally between them, and would add up to the first part if second order were exact.", "Orbital moments projected on orthogonalised (Löwdin) atomic orbitals are all under 0.002 μB.", "The dipolar part is summed over the spin density of the run without spin–orbit coupling. It leaves out each atom's field on itself, taking an atom to be all the points that lie nearest to it. With touching spheres as the atoms, it would be −0.020 meV per magnetic atom, in place of −0.029.", "In its projected form, r²SCAN sees the spin density only along the direction that is being tested, so a tilt of the spins away from that direction has no exchange field.", "The finest k-mesh has 600 points, with a smearing of 0.05 eV. The directions are compared by their free energies at that smearing. The PAW data and the cutoff, of 594 eV, are the defaults of the DFT code.", "The remaining notes are on the crystal's structure and ground state.", "Without a U, the gap in r²SCAN of a compound with moments on an open d shell can be several times too narrow."]}, "run_times": {"this_property": ["r²SCAN single point (18 atoms, 75 k-points, spin-polarised): 30 s on 4 vCPUs (Intel Xeon).", "NumPy and SciPy, dipolar sum over the spin density: 7 s on 4 vCPUs (Intel Xeon).", "r²SCAN single point with force-theorem magnetic anisotropy, continued from the converged state (18 atoms, 75 k-points, 600-point k-mesh for the non-self-consistent bands, spin-polarised): 7.7 min on 4 vCPUs (Intel Xeon).", "Together these used 33 vCPU-minutes."]}}